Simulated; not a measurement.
{"formula": "Y2Cu4InGa3", "space_group": "P-4m2", "property": "plasma frequency and Fermi velocity", "method": {"name": "r²SCAN", "program": "The DFT code and BoltzTraP2 26.3.1", "known_error": "In our tests on 28 metals, its plasma frequencies missed the measured ones by 13% in the median and were mostly too high, most of all in the magnets Fe and FeSn, at 1.7 and 2.6 times the measured."}, "notes": ["BoltzTraP2 interpolated the bands from 1887 irreducible k-points. The sums over the Fermi surface are at 300 K, without spin–orbit coupling. The plasma frequency is Drude's, unscreened. All electrons are taken to have one mean free path λ, which isn't calculated. Correlations that make electrons heavier are left out."], "values": {"plasma_frequency_eV": 5.7, "rms_fermi_velocity_1e5_m_per_s": 7.0, "resistivity_times_mean_free_path_1e-16_ohm_m2": 11.3, "lowest_plasma_frequency_eV": 5.23, "highest_plasma_frequency_eV": 5.92, "resistivity_times_mean_free_path_along_best_axis_1e-16_ohm_m2": 10.2, "resistivity_times_mean_free_path_along_worst_axis_1e-16_ohm_m2": 14.2}, "structure": {"cell": {"a": 4.152, "c": 10.197}, "sites": [["Y", "2g", 0, 0.5, 0.2354], ["Cu", "1a", 0, 0, 0], ["Cu", "1b", 0.5, 0.5, 0], ["Cu", "2g", 0, 0.5, 0.6469], ["In", "1c", 0.5, 0.5, 0.5], ["Ga", "1d", 0, 0, 0.5], ["Ga", "2g", 0, 0.5, 0.8772]], "relaxed_in": "r²SCAN", "starting_structure": "a calculated one from the Alexandria database"}, "ground_state": {"method": "r²SCAN", "program": "dft", "energy_above_hull_meV_per_atom": 24, "magnetic_order": "none"}, "notes_on_the_results": {"notes": ["The plasma frequency is 5.92 eV in the ab plane and 5.23 along c, with a root mean square of 5.70. On their own k-mesh, these sums have 0.44 states per eV and atom at the Fermi level.", "The resistivity times λ is 10.2 × 10⁻¹⁶ Ω m² in the ab plane and 14.2 along c, with a harmonic mean of 11.3."]}, "run_times": {"this_property": ["r²SCAN single point with band energies (10 atoms, 256 k-points, bands at 50 k-points): 24 s on 4 vCPUs (AMD EPYC).", "r²SCAN single point with band energies, 9 runs (10 atoms, 256 k-points): from 18 s (bands at 126 k-points) to 39 s (bands at 944 k-points) on 16 vCPUs, summing to 4.2 min.", "BoltzTraP2, band interpolation and Boltzmann transport, 5 runs (10 atoms, 7 bands): from 6 s (50 irreducible k-points) to 37 s (1,887 irreducible k-points) on 4 vCPUs (AMD EPYC), summing to 65 s.", "Together these used 74 vCPU-minutes."]}}